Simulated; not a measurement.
{"material": "amorphous Hf₅₈Al₄₂ oxynitride with 35% N", "nominal_atomic_percent": {"Al": 16.64, "Hf": 22.98, "N": 21.13, "O": 39.24}, "how_its_cells_were_made": "The learned potential PET-MAD-S 1.6 cooled 6 melts of about 100 atoms (starting temperature 4000 to 4400 K) at 89 to 97 K/ps, with its pressure corrected to DFT's, to 45% of their starting temperature, and then to 300 K in a few ps. VASP, in r²SCAN+rVV10 without spin, then relaxed each glass's atoms and volume at 0 K. Springs kept the hot anions from pairing. So fast a quench leaves more disorder than a real glass has, and the composition may really crystallise or unmix.", "cell": "Number 4 of 6. One cell's values scatter about the glass's.", "atoms_in_the_cell": {"Al": 17, "Hf": 23, "N": 21, "O": 40}, "structure": {"method": "A learned potential's quench, last relaxed in r²SCAN+rVV10 by our DFT code.", "cubic_cell_side_angstrom": 10.682, "positions_angstrom": {"Al": [[8.22, 2.7, 4.82], [9.97, 7.46, 7.37], [6.2, 5.33, 1.68], [5.61, 4.6, 4.57], [8.49, 0.38, 2.86], [9.02, 10.21, 10.3], [9.4, 6.32, 2.03], [6.24, 0.2, 10.11], [7.56, 9.63, 8.01], [2.76, 9.12, 2.79], [5.82, 2.42, 6.65], [4.26, 7.52, 4.72], [3.7, 3.35, 8.5], [1.8, 5.73, 9.05], [0.69, 0.88, 4.1], [3.44, 0.42, 0.64], [0.94, 2.64, 9.65]], "Hf": [[0.66, 0.22, 1.31], [0.34, 7.39, 4.21], [7.32, 7.31, 9.92], [5.75, 8.92, 2.33], [6.18, 3.63, 9.81], [0.33, 7.61, 0.09], [0.07, 4.83, 6.13], [4.1, 1.29, 4.01], [3.25, 3.43, 0.83], [9.42, 5.02, 9.96], [2.11, 1.8, 6.53], [0.26, 3.85, 2.97], [9.54, 10.31, 6.09], [2.74, 4.41, 4.61], [7.52, 4.9, 7.2], [8.6, 2.56, 1.08], [4.54, 10.42, 6.87], [9.12, 2.07, 8.14], [4.72, 6.43, 7.4], [2.23, 8.37, 6.81], [4.14, 6.88, 0.33], [0.98, 10.53, 8.79], [7.78, 7.65, 5.16]], "N": [[5.05, 4.58, 8.18], [0.05, 9.54, 10.44], [4.26, 8.4, 6.38], [4.65, 4.95, 0.72], [0.88, 5.4, 4.24], [0.05, 6.3, 8.96], [4.05, 2.04, 7.26], [4.21, 5.74, 5.23], [9.71, 8.44, 5.41], [0.62, 1.76, 8.07], [6.8, 3.67, 5.62], [2.23, 3.99, 9.59], [9.78, 2.92, 10.06], [1.86, 3.92, 6.43], [7.52, 5.35, 9.26], [9.0, 0.05, 8.47], [2.73, 10.09, 7.95], [9.19, 0.51, 1.16], [1.81, 1.27, 10.62], [9.03, 6.91, 0.35], [9.75, 4.55, 1.55]], "O": [[5.01, 10.28, 0.5], [4.47, 2.5, 10.0], [7.49, 9.46, 6.24], [6.51, 5.32, 3.32], [3.74, 1.69, 1.88], [6.24, 7.14, 1.13], [5.63, 1.05, 5.45], [3.87, 7.75, 2.14], [8.95, 6.18, 6.37], [2.08, 2.18, 4.39], [0.33, 7.35, 2.11], [4.28, 10.06, 3.17], [8.92, 6.85, 3.6], [2.76, 6.76, 7.96], [0.29, 8.99, 7.62], [6.56, 6.6, 6.53], [9.65, 0.25, 4.12], [0.71, 0.4, 5.81], [7.99, 2.1, 3.12], [3.18, 0.23, 5.41], [0.28, 1.87, 2.56], [1.33, 10.19, 3.16], [9.4, 4.07, 7.58], [9.78, 3.58, 4.71], [2.21, 6.72, 10.54], [2.43, 8.09, 4.36], [7.05, 1.73, 10.53], [8.36, 8.01, 8.31], [7.03, 2.75, 8.09], [5.25, 7.33, 9.33], [2.21, 4.11, 2.39], [4.47, 3.32, 4.07], [5.89, 7.93, 4.08], [7.17, 4.08, 0.89], [7.4, 9.47, 10.27], [2.45, 9.68, 1.09], [7.34, 9.81, 2.86], [0.75, 6.85, 6.33], [6.02, 10.5, 8.38], [8.64, 1.59, 6.17]]}}, "density": {"method": "The volume that VASP's r²SCAN+rVV10 gave after the learned potential's quench.", "known_error": "It was 4% from the measured density (root mean square) in 45 oxide glasses and dense films.", "g_per_cm3": 7.49}, "thermal_conductivity": {"method": "Calculated by the harmonic theory of Allen and Feldman, in r²SCAN+rVV10 without spin, by our plane-wave PAW DFT code. That relaxed the cell's atoms again at its volume, to 0.003 eV/Å, and found its force constants by perturbation theory, at 500 eV and Γ. They were interpolated to 4×4×4 wavevectors, with the long-ranged forces of the Born charges. A mode's diffusivity sums its couplings to the others by the heat flux, and we gave that sum's delta function a Gaussian's standard deviation of 1.3 meV, which is four spacings of the lower half of the modes. The modes have Bose–Einstein statistics, and the structure is frozen at every temperature. Anharmonicity, the long free paths of sound waves, any electrons' heat and a film's interfaces are left out.", "known_error": "It usually reads low, and it failed its check on films. For about 55 bulk oxide glasses at room temperature, it gave a median 0.8 of the measured value, and 0.65 to 1.1 for eight in ten. About a quarter of those were measured as diffusivities, which we multiplied by our own heat capacities. For 19 oxide and nitride films the median was 0.8 too, but that range was 0.5 to 1.6, and it predicted the changes between one laboratory's films no better than assuming none. In–Zn and In–Ga–Zn oxides read 0.45 to 0.75, and no oxide of Hf or Zr could be checked. Other temperatures are nearly unchecked, and the cold values can be much lower still, as Si₃N₄'s was at 100 K.", "at_300_k_w_per_m_k": 0.781, "along_x_y_and_z_at_300_k_w_per_m_k": [0.793, 0.772, 0.776], "by_temperature_w_per_m_k": {"100 K": 0.349, "150 K": 0.496, "200 K": 0.617, "250 K": 0.711, "300 K": 0.781, "400 K": 0.872, "500 K": 0.925, "600 K": 0.958}}, "dielectric_response": {"method": "Perturbation theory in r²SCAN+rVV10 by our DFT code, on a shifted 2×2×2 mesh, with the ions' part from the harmonic modes at Γ. One soft mode can dominate that part in a cell.", "known_error": "These weren't themselves checked against measurements. In 356 oxide cells both constants were a median 2% above those of a method in VASP, whose static constant erred by about 25% against measured oxides. That one was 1.6 to 1.8 times too high for five of nine films with much La or Zr, and only 0.4 to 0.6 of the four highest measured constants, those of Nb₂O₅, SrTa₂O₆, LaLuO₃ and a bismuth borate.", "electronic_dielectric_constant": 4.62, "static_dielectric_constant": 16.2, "mean_born_charges_e": {"Al": 2.88, "Hf": 4.66, "N": -2.87, "O": -2.4}}, "run_times": ["r²SCAN+rVV10 relaxation, perturbation theory with a field and Allen–Feldman sums in our DFT code (101 atoms): 672 s on 16 vCPUs (AMD EPYC)."]}